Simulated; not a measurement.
{"guest": "Ir", "face": "Al₃Ta(110)", "about": "Ir in place of Ta, from the face inwards. That bears on whether it gathers at the face of a growing film of Al3Ta, or is buried in it. The face was cut from the crystal with a = 3.85, c = 8.55 Å, with Al outermost.", "method": "Plane-wave PAW DFT in VASP 6.6.1, with its usual datasets at 450 eV. rev-vdW-DF2 made the structures, from the proposals of the learned potential PET-MAD. RPBE, BEEF-vdW and r²SCAN+rVV10 are single points on those, with all lengths scaled to each one's own lattice. The face is an ideal one, in a small cell with no other defect, and energies are electronic unless they say otherwise. The slab is Al42Ta12, 10.8 Å thick with its lowest 18 atoms held, in a cell of 0.70 nm² by 24.4 Å. Its k-mesh is 3×3 for structures and 4×4 shifted for energies, which are extrapolated from a Gaussian smearing of 0.2 eV, and have a dipole correction. The slab's runs have no spin, and each state was tested for a magnet from one start in rev-vdW-DF2. Against rev-vdW-DF2's, lengths are +0.9% in RPBE, +0.2% in BEEF-vdW, -0.5% in r²SCAN+rVV10. The guest is counted from solid Ir, and the atom that it replaces from solid Ta, which needn't be in equilibrium with this compound.", "search": "One Ta atom was replaced in each of 2 of its planes. At each site, PET-MAD relaxed 32 starts up to 1.5 Å off the site, and DFT the lowest one or two that stayed within 2.4 Å of it and left the other atoms on theirs. Any structure in which whole planes of the film had slid was set aside, even if lower, since these values are for the unfaulted film. The guest may be lower between the atoms, on top of the face, or where a neighbour has filled the site, none of which is sought here, and nor is any barrier.", "known_errors": ["Our check against measurements, mostly quoted ones, had only lone atoms in pure metals, with no halogen and only two on a lattice site. It added the interstitials' zero-point energies. For the deepest H's energy against the enthalpy of solution in the bulk, in 14 cases (H), rev-vdW-DF2 was off by a mean 0.11 eV (24% of their mean size), and by 21% in the changes between them, which met our mark. The first figure is 42% in RPBE, 52% in BEEF-vdW and 23% in r²SCAN+rVV10. For the face's state against the deepest, beside the enthalpy of segregation, in 15 cases (C, S, Si and H), rev-vdW-DF2 was off by a mean 0.29 eV (23% of their mean size), and by 56% in the changes between them, which missed our mark. The first figure is 25% in RPBE, 25% in BEEF-vdW and 30% in r²SCAN+rVV10. Those on a lattice site were off by 0.70 eV (50%) and 0.75 eV (79%), against measurements that we had marked beforehand as weak.", "In random samples, the differences between a case's states and tops moved by a mean 0.01 eV (1% of their mean size) and at most 0.10 eV, in 174 cases, with two more k-points each way in rev-vdW-DF2. Lone atoms' formation energies then moved by a mean 0.01 eV (1% of their mean size) and at most 0.14 eV, in 171 cases. The Bader charges' grid wasn't tested.", "Our DFT code, a second code with its own datasets, differed on the energies between states and tops by a mean 0.02 eV (1% of their mean size) and at most 0.14 eV, in 122 cases, and in r²SCAN+rVV10 by a mean 0.02 eV (1% of their mean size) and at most 0.15 eV, in 122 cases. It didn't repeat the formation energies.", "On lattice sites, a larger slab moved those differences in rev-vdW-DF2 by a mean 0.11 eV (13% of their mean size) and at most 0.53 eV, in 18 cases, and the formation energies by a mean 0.09 eV (5% of their mean size) and at most 0.59 eV, in 20 cases.", "Between the atoms, a larger slab moved those differences in rev-vdW-DF2 by a mean 0.08 eV (4% of their mean size) and at most 0.37 eV, in 9 cases, and the formation energies by a mean 0.05 eV (4% of their mean size) and at most 0.20 eV, in 9 cases.", "With three times the starts, on the same potential, 1 of 119 states and 1 of 15 tops were new or over 0.05 eV lower."], "sites": [{"site_under_the_outermost_atoms_Å": 1.3, "the_guest_lies": "in the site", "formation_energy_eV": {"rev-vdW-DF2": -0.06, "RPBE": -0.01, "BEEF-vdW": -0.06, "r²SCAN+rVV10": 0.02, "range": "0.08 eV, of values near zero", "signs": "too near zero to tell"}, "energy_over_that_at_4.0_Å_eV": {"rev-vdW-DF2": 0.09, "RPBE": 0.17, "BEEF-vdW": 0.09, "r²SCAN+rVV10": 0.06, "range": "0.11 eV, 107% of their mean size", "signs": "agree"}, "in_rev-vdW-DF2": {"move_off_the_site_Å": 0.24, "height_over_the_clean_face's_outermost_atoms_Å": -1.5, "nearest_neighbours_Å": {"Al": [2.47, 2.69, 2.69, 2.77, 2.77, 2.77, 2.77]}, "bader_charge_e": -3.0, "largest_move_of_a_film_atom_Å": 0.14, "it_and_its_neighbours_Å": "Ir 0.00 0.00 -1.50; Al 0.00 0.00 -3.97; Al 0.00 -2.66 -1.06; Al 0.00 2.66 -1.06; Al -2.13 -1.37 -2.61; Al 2.13 -1.37 -2.61; Al -2.13 1.37 -2.61; Al 2.13 1.37 -2.61"}}, {"site_under_the_outermost_atoms_Å": 4.0, "the_guest_lies": "in the site", "formation_energy_eV": {"rev-vdW-DF2": -0.14, "RPBE": -0.18, "BEEF-vdW": -0.15, "r²SCAN+rVV10": -0.04, "range": "0.14 eV, 110% of their mean size", "signs": "agree"}, "in_rev-vdW-DF2": {"move_off_the_site_Å": 0.22, "height_over_the_clean_face's_outermost_atoms_Å": -4.19, "nearest_neighbours_Å": {"Al": [2.51, 2.66, 2.66, 2.79, 2.79, 2.79, 2.79, 2.94, 2.95, 2.95, 2.95, 3.06]}, "bader_charge_e": -3.1, "largest_move_of_a_film_atom_Å": 0.1, "it_and_its_neighbours_Å": "Ir 0.00 0.00 -4.19; Al 0.00 0.00 -6.71; Al 0.00 2.64 -3.91; Al 0.00 -2.64 -3.91; Al -2.13 1.37 -5.36; Al -2.13 -1.37 -5.36; Al 2.13 1.37 -5.36; Al 2.13 -1.37 -5.36; Al -2.09 -1.36 -2.64; Al -2.10 1.36 -2.63; Al 2.10 -1.36 -2.63; Al 2.11 1.36 -2.63; Al 0.00 0.00 -1.13"}}], "run_times": ["rev-vdW-DF2 single points on a crystal at several volumes in VASP, 3 runs (1 to 4 atoms): 359 to 444 s each on 16 vCPUs (AMD EPYC).", "RPBE single points on a crystal at several volumes in VASP, 3 runs (1 to 4 atoms): 25 to 73 s each on 16 vCPUs (AMD EPYC).", "BEEF-vdW single points on a crystal at several volumes in VASP, 3 runs (1 to 4 atoms): 226 to 571 s each on 16 vCPUs (AMD EPYC, Intel Xeon).", "r²SCAN+rVV10 single points on a crystal at several volumes in VASP, 3 runs (1 to 4 atoms): 80 to 232 s each on 16 vCPUs (AMD EPYC).", "a search with the learned potential PET-MAD, 3 runs (54 atoms): 42 to 79 s each on 16 vCPUs (AMD EPYC).", "rev-vdW-DF2 relaxation of a slab in VASP, with the learned potential PET-MAD choosing the steps, 4 runs (54 atoms): 279 to 472 s each on 16 vCPUs (AMD EPYC, Intel Xeon).", "rev-vdW-DF2 single point on a slab in VASP, with Bader's charges by critic2, 3 runs (54 atoms): 300 to 369 s each on 16 vCPUs (AMD EPYC, Intel Xeon).", "RPBE, BEEF-vdW and r²SCAN+rVV10 single points on a slab in VASP, 3 runs (54 atoms): 1,260 to 1,287 s each on 16 vCPUs (AMD EPYC).", "rev-vdW-DF2 test for spin in VASP, 3 runs (54 atoms): 757 to 1,080 s each on 16 vCPUs (AMD EPYC, Intel Xeon)."]}